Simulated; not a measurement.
{"material": "amorphous Ge₁₆Te₄₂Se₂₉S₁₃", "nominal_atomic_percent": {"Ge": 16.0, "S": 13.0, "Se": 29.0, "Te": 42.0}, "how_its_cells_were_made": "A learned potential (a NEP) cooled 6 melts of about 100 atoms (starting temperature 1200 K) at 0.7 K/ps, under 0.3 GPa, and another, PET-MAD, annealed them. VASP, in r²SCAN+rVV10 without spin, then relaxed each glass's atoms and volume at 0 K. The melts were cooled under a load, which was chosen to bring six trial glasses near their measured densities. So fast a quench leaves more disorder than a real glass has, and the composition may really crystallise or unmix.", "cell": "Number 5 of 6. One cell's values scatter about the glass's.", "atoms_in_the_cell": {"Ge": 16, "S": 13, "Se": 29, "Te": 42}, "structure": {"method": "A learned potential's quench, last relaxed in r²SCAN+rVV10 by our DFT code.", "cubic_cell_side_angstrom": 14.858, "positions_angstrom": {"Ge": [[13.13, 6.9, 2.56], [1.22, 11.32, 2.4], [13.25, 0.58, 6.0], [14.03, 12.39, 9.77], [4.94, 4.16, 0.37], [1.53, 10.05, 5.74], [10.58, 14.84, 3.68], [12.52, 3.04, 8.36], [0.57, 3.96, 10.18], [13.55, 3.51, 11.65], [14.53, 8.83, 0.16], [0.61, 6.22, 12.73], [0.8, 13.16, 7.43], [11.11, 3.22, 5.19], [7.18, 6.11, 1.32], [3.45, 4.15, 12.05]], "S": [[12.38, 13.5, 10.77], [4.78, 2.87, 13.37], [2.14, 4.92, 13.7], [11.7, 3.61, 10.36], [2.27, 2.64, 10.84], [0.99, 8.35, 13.27], [13.75, 12.01, 7.56], [12.44, 8.45, 14.41], [12.95, 7.2, 4.76], [11.08, 4.27, 7.16], [0.91, 13.81, 9.57], [0.3, 7.51, 1.84], [12.28, 0.83, 8.02]], "Se": [[14.69, 10.72, 4.26], [1.97, 13.57, 2.35], [13.65, 1.31, 12.41], [13.33, 2.57, 4.72], [2.69, 11.89, 6.71], [8.97, 13.25, 3.0], [9.08, 11.88, 11.02], [3.35, 10.87, 12.56], [14.7, 11.17, 0.47], [5.52, 12.61, 0.85], [12.24, 13.61, 4.88], [9.51, 1.45, 5.22], [4.78, 5.49, 10.7], [3.07, 9.9, 2.11], [5.14, 6.52, 0.12], [0.85, 8.6, 7.54], [9.17, 6.47, 0.04], [14.8, 3.61, 7.93], [11.55, 1.13, 1.84], [1.0, 6.27, 10.39], [7.05, 3.7, 1.42], [13.35, 5.24, 13.3], [14.46, 10.39, 10.91], [12.68, 4.68, 1.95], [0.71, 0.03, 5.87], [3.75, 3.33, 2.25], [7.83, 5.76, 7.26], [3.71, 5.04, 5.2], [11.5, 8.43, 1.66]], "Te": [[4.61, 13.1, 12.2], [5.14, 9.21, 11.77], [11.41, 11.88, 12.25], [9.89, 8.53, 11.68], [7.6, 4.61, 4.95], [1.74, 9.83, 9.66], [11.19, 14.2, 14.78], [14.49, 14.75, 2.18], [6.45, 11.26, 8.96], [4.22, 8.0, 7.63], [10.76, 11.51, 2.33], [10.12, 9.83, 8.02], [11.04, 1.22, 12.84], [7.18, 7.32, 3.71], [6.99, 10.25, 2.85], [6.69, 2.75, 10.76], [12.12, 7.32, 10.75], [7.65, 12.11, 14.3], [0.34, 1.91, 0.5], [7.83, 6.79, 11.05], [12.1, 8.01, 8.08], [10.29, 4.73, 3.26], [3.47, 8.82, 4.48], [4.47, 13.15, 9.51], [7.59, 0.56, 12.43], [10.51, 10.49, 5.09], [8.46, 4.91, 13.0], [3.88, 1.89, 7.78], [7.1, 8.17, 7.25], [10.55, 7.76, 4.51], [6.27, 0.68, 7.01], [6.06, 11.08, 5.25], [8.8, 14.25, 10.2], [1.27, 3.85, 2.23], [4.59, 13.56, 4.54], [8.05, 2.35, 8.42], [5.36, 0.28, 0.87], [6.19, 0.64, 3.53], [6.98, 9.5, 13.85], [8.06, 12.44, 7.0], [3.98, 5.26, 7.86], [2.64, 2.76, 5.47]]}}, "density": {"method": "The volume that VASP's r²SCAN+rVV10 gave after the learned potential's quench.", "known_error": "It was about 4% under the measured density in 32 chalcogenide glasses and films.", "g_per_cm3": 4.67}, "thermal_conductivity": {"method": "Calculated by the harmonic theory of Allen and Feldman, in r²SCAN+rVV10 without spin, by our plane-wave PAW DFT code. That relaxed the cell's atoms again at its volume, to 0.003 eV/Å, and found its force constants by perturbation theory, at 300 eV and Γ. They were interpolated to 4×4×4 wavevectors. The long-ranged forces of the Born charges are left out in this cell, where the filled and empty levels at that k-point, which may be a defect's, lie within 0.5 eV, and the levels there are smeared by 0.05 eV. A mode's diffusivity sums its couplings to the others by the heat flux, and we gave that sum's delta function a Gaussian's standard deviation of 0.35 meV, which is four spacings of the lower half of the modes. The modes have Bose–Einstein statistics, and the structure is frozen at every temperature. Anharmonicity, the long free paths of sound waves, any electrons' heat and a film's interfaces are left out.", "known_error": "It usually reads low, and it failed its check on changes. For about 35 chalcogenide glasses and films at room temperature, it gave a median of about 0.75 of the measured value, and 0.6 to 1.15 for eight in ten. Most bulk selenides read about 0.7, as did Ge₂Sb₂Te₅, the best-measured film, while one laboratory's films and two Te-rich glasses mostly read high. It followed the changes among bulk Ge–Ga–Se glasses, but among like tellurides it did worse than assuming none. Other temperatures are unchecked, and many such glasses soften or crystallise below 600 K.", "at_300_k_w_per_m_k": 0.122, "along_x_y_and_z_at_300_k_w_per_m_k": [0.102, 0.124, 0.14], "by_temperature_w_per_m_k": {"100 K": 0.114, "150 K": 0.119, "200 K": 0.12, "250 K": 0.121, "300 K": 0.122, "400 K": 0.122, "500 K": 0.123, "600 K": 0.123}}, "run_times": ["r²SCAN+rVV10 relaxation, perturbation theory and Allen–Feldman sums in our DFT code (100 atoms): 1,655 s on 16 vCPUs (AMD EPYC)."]}